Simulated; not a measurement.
{"formula": "GaSbF6", "space_group": "C2/m", "property": "Mössbauer parameters", "of": {"nucleus": "121Sb"}, "method": {"name": "r²SCAN", "program": "dft", "known_error": "In our tests its isomer shifts missed 16 measured ones by 0.5 mm/s on average, and its quadrupole couplings missed 83 measured ones of various elements, three of them Sb's, by 10% in the median."}, "notes": ["The parameters are for atoms at rest. Velocities are for the γ ray of 37.13 keV. The coupling is eQVzz, for the ground level's tabulated quadrupole moment Q of −543 mb (Stone, IAEA, INDC(NDS)-0833, 2021).", "The isomer shift is against InSb, from the density at the nucleus by a straight line that is fitted to the measured shifts of 16 sites. In our tests that line put InSb itself at +0.47 mm/s, and not at zero. How well it ranks similar crystals hasn't been tested.", "Spin–orbit coupling is left out, which can move the gradients at and beside Sb. In our tests it moved some heavy elements' by next to nothing, and Bi's in Bi₂Se₃ by over half.", "The remaining notes are on the crystal's structure and ground state.", "The gap of a halide in r²SCAN is typically 25 to 35% too narrow, by our tests."], "structure": {"cell": {"a": 9.471, "b": 5.776, "c": 5.498, "beta": 124.74}, "sites": [["Ga", "2a", 0, 0, 0], ["Sb", "2d", 0, 0.5, 0.5], ["F", "4i", 0.2297, 0, 0.1106], ["F", "8j", 0.0583, 0.2316, 0.2865]], "relaxed_in": "r²SCAN", "starting_structure": "a calculated one from the Alexandria database"}, "values": {"sites": {"Sb": {"isomer_shift_mm_per_s": -13.24, "quadrupole_coupling_mm_per_s": -0.45, "Vzz_1e21_V_per_m2": 1.02, "asymmetry": 0.08, "Vzz_axis": "at 50° to its shortest bond (to F)"}}}, "ground_state": {"method": "r²SCAN", "program": "dft", "energy_above_hull_meV_per_atom": 98, "magnetic_order": "none"}, "notes_on_the_results": {"notes": ["By Löwdin's projections, Sb's valence shell holds 1.91 s and 1.21 p electrons, of which the p orbital along the axis of Vzz holds 0.40 electrons, and the two across it 0.41 each on average. These counts move charge from anions to cations, so they compare only between sites with like neighbours, and to about 0.03 electron. In our tests an imbalance of under 0.2 electron followed the gradient poorly. In a few test crystals an s electron was worth about −19 mm/s of shift, and a p electron +1."]}, "run_times": {"this_property": ["r²SCAN single point with electric field gradients (8 atoms, 7×7×7 k-mesh): 13 s on 4 vCPUs (AMD EPYC).", "r²SCAN single point (8 atoms, 7×7×7 k-mesh): 16 s on 4 vCPUs (AMD EPYC).", "Together these used 1.9 vCPU-minutes."]}}